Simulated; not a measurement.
{"material": "amorphous Er₀.₉Si₀.₁O₁.₁₃N₀.₂₈ on GaN", "family": "amorphous insulators on GaN and silicon carbide", "design": {"channel": "GaN", "host": "Er", "guest": "Si", "share": 0.1, "nitrogen": 0.2}, "what": "one periodic stack of partly crystallised Er₀.₉Si₀.₁O₁.₁₃N₀.₂₈ and GaN(0001), with two interfaces", "formula": "Er40Ga120H18N134O56Si4", "method": "Quenched from the melt with the learned potential PET-MAD, and partly relaxed in r²SCAN (our DFT code) with the channel's inner planes held. The barriers use this stack's line-up, HSE06 edges for the channel, and dielectric-dependent PBE0 edges for the vibrating glass. The channel is two mirrored halves, whose backs are capped with hydrogen and face each other across a gap.", "check_against_measurements": {"summary": "Barriers for holes were compared with 18 photoemission values from three groups, mostly of simple oxides on GaN. A change of insulator within one group's values was 0.63 eV off, against 1.03 eV for predicting no change, but among the metal oxides alone it was hardly better than predicting no change. Barriers for electrons failed the same check (1.6 eV off, no better than no change), and oxynitrides, the interface's own dipole and the other properties are unchecked.", "properties": {"barrier for holes": {"bar": "missed, with an error in a change of 0.63 eV, where 0.5 was allowed and predicting no change gives 1.03", "least_change_taken_as_resolved": "0.65 eV"}}, "failed": {"barrier for electrons": "an error in a change of 1.63 eV, against a bar of 0.50 and 1.60 for predicting no change"}}, "known_limit": "Against 12 measured cases on GaN and SiC, ten of this method's conduction edges were within about 0.8 eV, as often high as low. MgO's was about 3 eV too low, and that of an oxide of Al and Ti 1.5 eV too high. So a change in the barrier for electrons between insulators was no better than predicting none. Where our DFT code holds a lanthanide's 4f shell in the core, it uses pslibrary's PAW files with an added f projector. That projector was set by agreement with VASP, so a repeat in VASP isn't wholly independent.", "caveats": ["The learned potential treated Er as Y. DFT has Er with its 4f shell in the core, so the edges leave out any 4f levels.", "By our own rule, a cell is partly crystallised if its cations' strongest Bragg peak is over half a perfect crystal's. Glassy ones have 0.15 to 0.4 of it, and some lie between.", "The hybrid's gaps of these glasses can miss those of real films by about 2 eV either way. Silica's is 9.9 eV against a measured 8.9 (Afanas'ev and Stesmans, 2000), and MgO's barriers on GaN are 2.3 eV for holes and 0.1 for electrons, against a measured 1.2 and 2.8 (Supardan and colleagues, 2019)."], "quench_ps": 13.8, "partly_crystallised": true, "strongest_bragg_peak_of_the_cations": 0.581, "barriers_ev": {"electrons": 1.819, "holes": -0.793}, "r2scan_gap_at_one_k_point_ev": 1.066, "largest_force_left_ev_angstrom": 0.094, "structure_from_learned_potential": {"lattice_angstrom": [[9.567, 5.524, 0.0], [-9.567, 5.524, 0.0], [0.0, 0.0, 46.371]], "sites_fractional": [["Ga", 0.0054, 0.4967, 0.6065], ["Ga", 0.1621, 0.8452, 0.6011], ["Ga", 0.0212, 0.0045, 0.6017], ["Ga", 0.1641, 0.3336, 0.6057], ["Ga", 0.3392, 0.684, 0.6042], ["Ga", 0.3189, 0.1474, 0.6039], ["Ga", 0.4848, 0.4869, 0.6064], ["Ga", 0.6841, 0.8275, 0.6035], ["Ga", 0.5073, 0.0086, 0.6033], ["Ga", 0.6707, 0.3347, 0.6084], ["Ga", 0.8285, 0.6555, 0.6055], ["Ga", 0.8306, 0.159, 0.6063], ["N", 0.1654, 0.6732, 0.592], ["N", 0.3387, 0.9963, 0.5883], ["N", 0.1729, 0.177, 0.5888], ["N", 0.3284, 0.5066, 0.5923], ["N", 0.5169, 0.8414, 0.5919], ["N", 0.4938, 0.3222, 0.5938], ["N", 0.6593, 0.6501, 0.5914], ["N", 0.8461, 0.0003, 0.5915], ["N", 0.6733, 0.1723, 0.5913], ["N", 0.8377, 0.4964, 0.592], ["N", 0.988, 0.8241, 0.5891], ["N", 0.9966, 0.328, 0.5918], ["Ga", 0.1658, 0.6665, 0.5491], ["Ga", 0.3348, 0.0002, 0.5472], ["Ga", 0.1678, 0.1689, 0.5476], ["Ga", 0.3327, 0.5005, 0.5495], ["Ga", 0.5025, 0.8347, 0.5491], ["Ga", 0.5, 0.3319, 0.5502], ["Ga", 0.6656, 0.6638, 0.5491], ["Ga", 0.8349, 0.0009, 0.5489], ["Ga", 0.6683, 0.1687, 0.5493], ["Ga", 0.8339, 0.499, 0.5498], ["Ga", 0.9973, 0.8313, 0.5475], ["Ga", 0.9993, 0.3324, 0.5495], ["N", 0.0, 0.5, 0.5353], ["N", 0.1667, 0.8333, 0.5353], ["N", 0.0, 0.0, 0.5353], ["N", 0.1667, 0.3333, 0.5353], ["N", 0.3333, 0.6667, 0.5353], ["N", 0.3333, 0.1667, 0.5353], ["N", 0.5, 0.5, 0.5353], ["N", 0.6667, 0.8333, 0.5353], ["N", 0.5, 0.0, 0.5353], ["N", 0.6667, 0.3333, 0.5353], ["N", 0.8333, 0.6667, 0.5353], ["N", 0.8333, 0.1667, 0.5353], ["Ga", 0.0, 0.5, 0.493], ["Ga", 0.1667, 0.8333, 0.493], ["Ga", 0.0, 0.0, 0.493], ["Ga", 0.1667, 0.3333, 0.493], ["Ga", 0.3333, 0.6667, 0.493], ["Ga", 0.3333, 0.1667, 0.493], ["Ga", 0.5, 0.5, 0.493], ["Ga", 0.6667, 0.8333, 0.493], ["Ga", 0.5, 0.0, 0.493], ["Ga", 0.6667, 0.3333, 0.493], ["Ga", 0.8333, 0.6667, 0.493], ["Ga", 0.8333, 0.1667, 0.493], ["N", 0.1667, 0.6667, 0.4792], ["N", 0.3333, 1.0, 0.4792], ["N", 0.1667, 0.1667, 0.4792], ["N", 0.3333, 0.5, 0.4792], ["N", 0.5, 0.8333, 0.4792], ["N", 0.5, 0.3333, 0.4792], ["N", 0.6667, 0.6667, 0.4792], ["N", 0.8333, 1.0, 0.4792], ["N", 0.6667, 0.1667, 0.4792], ["N", 0.8333, 0.5, 0.4792], ["N", 0.0, 0.8333, 0.4792], ["N", 1.0, 0.3333, 0.4792], ["Ga", 0.1667, 0.6667, 0.437], ["Ga", 0.3333, 1.0, 0.437], ["Ga", 0.1667, 0.1667, 0.437], ["Ga", 0.3333, 0.5, 0.437], ["Ga", 0.5, 0.8333, 0.437], ["Ga", 0.5, 0.3333, 0.437], ["Ga", 0.6667, 0.6667, 0.437], ["Ga", 0.8333, 1.0, 0.437], ["Ga", 0.6667, 0.1667, 0.437], ["Ga", 0.8333, 0.5, 0.437], ["Ga", 0.0, 0.8333, 0.437], ["Ga", 1.0, 0.3333, 0.437], ["N", 0.0, 0.5, 0.4232], ["N", 0.1667, 0.8333, 0.4232], ["N", 0.0, 0.0, 0.4232], ["N", 0.1667, 0.3333, 0.4232], ["N", 0.3333, 0.6667, 0.4232], ["N", 0.3333, 0.1667, 0.4232], ["N", 0.5, 0.5, 0.4232], ["N", 0.6667, 0.8333, 0.4232], ["N", 0.5, 0.0, 0.4232], ["N", 0.6667, 0.3333, 0.4232], ["N", 0.8333, 0.6667, 0.4232], ["N", 0.8333, 0.1667, 0.4232], ["Ga", 0.0, 0.5, 0.381], ["Ga", 0.1667, 0.8333, 0.381], ["Ga", 0.0, 0.0, 0.381], ["Ga", 0.1667, 0.3333, 0.381], ["Ga", 0.3333, 0.6667, 0.381], ["Ga", 0.3333, 0.1667, 0.381], ["Ga", 0.5, 0.5, 0.381], ["Ga", 0.6667, 0.8333, 0.381], ["Ga", 0.5, 0.0, 0.381], ["Ga", 0.6667, 0.3333, 0.381], ["Ga", 0.8333, 0.6667, 0.381], ["Ga", 0.8333, 0.1667, 0.381], ["N", 0.1667, 0.6667, 0.3672], ["N", 0.3333, 1.0, 0.3672], ["N", 0.1667, 0.1667, 0.3672], ["N", 0.3333, 0.5, 0.3672], ["N", 0.5, 0.8333, 0.3672], ["N", 0.5, 0.3333, 0.3672], ["N", 0.6667, 0.6667, 0.3672], ["N", 0.8333, 1.0, 0.3672], ["N", 0.6667, 0.1667, 0.3672], ["N", 0.8333, 0.5, 0.3672], ["N", 0.0, 0.8333, 0.3672], ["N", 1.0, 0.3333, 0.3672], ["H", 0.3333, 1.0, 0.3452], ["H", 0.1667, 0.1667, 0.3452], ["H", 0.3333, 0.5, 0.3452], ["H", 0.5, 0.8333, 0.3452], ["H", 0.6667, 0.6667, 0.3452], ["H", 0.6667, 0.1667, 0.3452], ["H", 0.8333, 0.5, 0.3452], ["H", 0.0, 0.8333, 0.3452], ["H", 1.0, 0.3333, 0.3452], ["Ga", 0.0007, 0.5041, 0.9956], ["Ga", 0.1714, 0.8437, 0.9968], ["Ga", 0.998, 0.0054, 0.9993], ["Ga", 0.1707, 0.3359, 0.9971], ["Ga", 0.334, 0.6701, 0.0072], ["Ga", 0.3305, 0.1699, 0.0042], ["Ga", 0.5104, 0.5058, 0.9999], ["Ga", 0.6696, 0.8448, 0.0003], ["Ga", 0.4984, 0.0074, 0.0021], ["Ga", 0.6662, 0.3322, 0.009], ["Ga", 0.8374, 0.6755, 0.9978], ["Ga", 0.8329, 0.1761, 0.9962], ["N", 0.1654, 0.6712, 0.0118], ["N", 0.3308, 0.0025, 0.0153], ["N", 0.1645, 0.1724, 0.0154], ["N", 0.339, 0.5034, 0.0125], ["N", 0.4995, 0.8386, 0.0145], ["N", 0.5011, 0.3371, 0.0155], ["N", 0.6722, 0.6765, 0.0134], ["N", 0.8339, 0.0106, 0.0135], ["N", 0.6682, 0.1678, 0.0161], ["N", 0.8342, 0.5045, 0.012], ["N", 0.0025, 0.8367, 0.0129], ["N", 0.0055, 0.3418, 0.0117], ["Ga", 0.1641, 0.6674, 0.0557], ["Ga", 0.332, 0.9992, 0.0566], ["Ga", 0.1647, 0.167, 0.0565], ["Ga", 0.333, 0.4976, 0.0562], ["Ga", 0.5019, 0.8352, 0.0571], ["Ga", 0.4986, 0.3336, 0.0578], ["Ga", 0.6684, 0.6686, 0.0556], ["Ga", 0.8345, 0.0024, 0.0554], ["Ga", 0.6679, 0.1649, 0.0576], ["Ga", 0.8363, 0.5033, 0.0561], ["Ga", 0.0008, 0.8347, 0.0551], ["Ga", 0.0007, 0.3338, 0.0542], ["N", 0.0, 0.5, 0.0698], ["N", 0.1667, 0.8333, 0.0698], ["N", 0.0, 0.0, 0.0698], ["N", 0.1667, 0.3333, 0.0698], ["N", 0.3333, 0.6667, 0.0698], ["N", 0.3333, 0.1667, 0.0698], ["N", 0.5, 0.5, 0.0698], ["N", 0.6667, 0.8333, 0.0698], ["N", 0.5, 0.0, 0.0698], ["N", 0.6667, 0.3333, 0.0698], ["N", 0.8333, 0.6667, 0.0698], ["N", 0.8333, 0.1667, 0.0698], ["Ga", 0.0, 0.5, 0.112], ["Ga", 0.1667, 0.8333, 0.112], ["Ga", 0.0, 0.0, 0.112], ["Ga", 0.1667, 0.3333, 0.112], ["Ga", 0.3333, 0.6667, 0.112], ["Ga", 0.3333, 0.1667, 0.112], ["Ga", 0.5, 0.5, 0.112], ["Ga", 0.6667, 0.8333, 0.112], ["Ga", 0.5, 0.0, 0.112], ["Ga", 0.6667, 0.3333, 0.112], ["Ga", 0.8333, 0.6667, 0.112], ["Ga", 0.8333, 0.1667, 0.112], ["N", 0.1667, 0.6667, 0.1258], ["N", 0.3333, 1.0, 0.1258], ["N", 0.1667, 0.1667, 0.1258], ["N", 0.3333, 0.5, 0.1258], ["N", 0.5, 0.8333, 0.1258], ["N", 0.5, 0.3333, 0.1258], ["N", 0.6667, 0.6667, 0.1258], ["N", 0.8333, 1.0, 0.1258], ["N", 0.6667, 0.1667, 0.1258], ["N", 0.8333, 0.5, 0.1258], ["N", 0.0, 0.8333, 0.1258], ["N", 1.0, 0.3333, 0.1258], ["Ga", 0.1667, 0.6667, 0.168], ["Ga", 0.3333, 1.0, 0.168], ["Ga", 0.1667, 0.1667, 0.168], ["Ga", 0.3333, 0.5, 0.168], ["Ga", 0.5, 0.8333, 0.168], ["Ga", 0.5, 0.3333, 0.168], ["Ga", 0.6667, 0.6667, 0.168], ["Ga", 0.8333, 1.0, 0.168], ["Ga", 0.6667, 0.1667, 0.168], ["Ga", 0.8333, 0.5, 0.168], ["Ga", 0.0, 0.8333, 0.168], ["Ga", 1.0, 0.3333, 0.168], ["N", 0.0, 0.5, 0.1818], ["N", 0.1667, 0.8333, 0.1818], ["N", 0.0, 0.0, 0.1818], ["N", 0.1667, 0.3333, 0.1818], ["N", 0.3333, 0.6667, 0.1818], ["N", 0.3333, 0.1667, 0.1818], ["N", 0.5, 0.5, 0.1818], ["N", 0.6667, 0.8333, 0.1818], ["N", 0.5, 0.0, 0.1818], ["N", 0.6667, 0.3333, 0.1818], ["N", 0.8333, 0.6667, 0.1818], ["N", 0.8333, 0.1667, 0.1818], ["Ga", 0.0, 0.5, 0.224], ["Ga", 0.1667, 0.8333, 0.224], ["Ga", 0.0, 0.0, 0.224], ["Ga", 0.1667, 0.3333, 0.224], ["Ga", 0.3333, 0.6667, 0.224], ["Ga", 0.3333, 0.1667, 0.224], ["Ga", 0.5, 0.5, 0.224], ["Ga", 0.6667, 0.8333, 0.224], ["Ga", 0.5, 0.0, 0.224], ["Ga", 0.6667, 0.3333, 0.224], ["Ga", 0.8333, 0.6667, 0.224], ["Ga", 0.8333, 0.1667, 0.224], ["N", 0.1667, 0.6667, 0.2378], ["N", 0.3333, 1.0, 0.2378], ["N", 0.1667, 0.1667, 0.2378], ["N", 0.3333, 0.5, 0.2378], ["N", 0.5, 0.8333, 0.2378], ["N", 0.5, 0.3333, 0.2378], ["N", 0.6667, 0.6667, 0.2378], ["N", 0.8333, 1.0, 0.2378], ["N", 0.6667, 0.1667, 0.2378], ["N", 0.8333, 0.5, 0.2378], ["N", 0.0, 0.8333, 0.2378], ["N", 1.0, 0.3333, 0.2378], ["H", 0.3333, 1.0, 0.2598], ["H", 0.1667, 0.1667, 0.2598], ["H", 0.3333, 0.5, 0.2598], ["H", 0.5, 0.8333, 0.2598], ["H", 0.6667, 0.6667, 0.2598], ["H", 0.6667, 0.1667, 0.2598], ["H", 0.8333, 0.5, 0.2598], ["H", 0.0, 0.8333, 0.2598], ["H", 1.0, 0.3333, 0.2598], ["N", 0.5643, 0.1855, 0.7365], ["O", 0.6549, 0.8577, 0.9611], ["Er", 0.3245, 0.5265, 0.7955], ["O", 0.9896, 0.5111, 0.9558], ["O", 0.8389, 0.4445, 0.8946], ["Er", 0.5445, 0.9882, 0.8597], ["O", 0.3169, 0.1837, 0.9651], ["Er", 0.1167, 0.7673, 0.7264], ["O", 0.9811, 0.3963, 0.8293], ["N", 0.6304, 0.2167, 0.8496], ["O", 0.147, 0.3067, 0.7652], ["O", 0.6369, 0.8452, 0.858], ["O", 0.3538, 0.5725, 0.7481], ["O", 0.1522, 0.3103, 0.6455], ["Er", 0.5843, 0.891, 0.6598], ["O", 0.4652, 0.6173, 0.9133], ["O", 0.7197, 0.8166, 0.643], ["O", 0.8272, 0.0878, 0.8332], ["N", 0.3632, 0.0877, 0.6909], ["O", 0.8014, 0.2034, 0.7783], ["Er", 0.9465, 0.8798, 0.6651], ["O", 0.672, 0.5458, 0.8473], ["Er", 0.4073, 0.3963, 0.9269], ["O", 0.681, 0.6076, 0.7483], ["N", 0.2616, 0.5734, 0.8611], ["Si", 0.9787, 0.8725, 0.7882], ["Er", 0.6673, 0.7032, 0.9345], ["N", 0.168, 0.9985, 0.6327], ["Er", 0.8624, 0.0036, 0.8737], ["Er", 0.062, 0.0943, 0.7364], ["N", 0.0806, 0.7805, 0.8871], ["Er", 0.2601, 0.7364, 0.8923], ["O", 0.3078, 0.8491, 0.8496], ["O", 0.2248, 0.6576, 0.7917], ["O", 0.0393, 0.4856, 0.646], ["Er", 0.2746, 0.23, 0.6739], ["O", 0.4473, 0.4148, 0.7824], ["Er", 0.9153, 0.537, 0.6739], ["O", 0.9447, 0.1986, 0.7218], ["O", 0.8445, 0.6753, 0.9572], ["Si", 0.8245, 0.718, 0.7316], ["Er", 0.9803, 0.2288, 0.8026], ["Er", 0.6223, 0.2068, 0.8019], ["O", 0.5002, 0.0308, 0.6431], ["O", 0.1933, 0.8671, 0.9573], ["Er", 0.6471, 0.0193, 0.9354], ["Er", 0.9629, 0.2356, 0.6746], ["O", 0.2406, 0.376, 0.7017], ["Er", 0.578, 0.351, 0.8746], ["Er", 0.715, 0.4096, 0.7389], ["O", 0.8195, 0.7998, 0.8014], ["N", 0.0139, 0.0182, 0.9593], ["Er", 0.2721, 0.5497, 0.6686], ["Er", 0.0203, 0.8518, 0.9316], ["Er", 0.176, 0.9533, 0.8498], ["Er", 0.671, 0.8873, 0.8052], ["O", 0.5548, 0.502, 0.962], ["Er", 0.3201, 0.893, 0.7932], ["Er", 0.0038, 0.337, 0.9353], ["Er", 0.7213, 0.1001, 0.7377], ["Er", 0.371, 0.0587, 0.9333], ["Er", 0.184, 0.3143, 0.8651], ["O", 0.5366, 0.2723, 0.9209], ["Er", 0.6236, 0.5967, 0.6717], ["N", 0.9638, 0.8428, 0.7502], ["O", 0.2088, 0.326, 0.8195], ["Si", 0.1641, 0.158, 0.9499], ["O", 0.4911, 0.688, 0.6874], ["O", 0.7291, 0.0823, 0.8922], ["O", 0.079, 0.0796, 0.8572], ["N", 0.3277, 0.919, 0.7434], ["Si", 0.3865, 0.0888, 0.7294], ["O", 0.5242, 0.6604, 0.8136], ["Er", 0.4904, 0.6215, 0.8644], ["N", 0.0828, 0.831, 0.8087], ["O", 0.4389, 0.9383, 0.9053], ["O", 0.7218, 0.4214, 0.7852], ["O", 0.3653, 0.0998, 0.8124], ["O", 0.795, 0.7758, 0.7014], ["O", 0.6245, 0.8917, 0.757], ["O", 0.0036, 0.2584, 0.892], ["O", 0.696, 0.3631, 0.6474], ["O", 0.3523, 0.7433, 0.6428], ["O", 0.4995, 0.035, 0.9639], ["O", 0.5329, 0.9735, 0.8096], ["Er", 0.848, 0.6523, 0.8775], ["O", 0.7975, 0.1131, 0.6457], ["Er", 0.6608, 0.5692, 0.7997], ["Er", 0.4428, 0.7807, 0.7282], ["N", 0.1857, 0.3231, 0.9554], ["O", 0.8402, 0.8258, 0.902], ["O", 0.071, 0.7948, 0.6816], ["O", 0.8822, 0.6093, 0.7197], ["O", 0.3958, 0.3804, 0.8781], ["Er", 0.1187, 0.6192, 0.8315], ["Er", 0.2805, 0.9079, 0.6623], ["Er", 0.8449, 0.2866, 0.8659], ["O", 0.8233, 0.3384, 0.6996], ["O", 0.052, 0.0857, 0.6856], ["O", 0.5654, 0.4198, 0.7015], ["O", 0.5902, 0.988, 0.6987], ["N", 0.1844, 0.624, 0.7051], ["N", 0.8091, 0.2087, 0.9575], ["Er", 0.4212, 0.422, 0.7356], ["O", 0.837, 0.656, 0.646], ["Er", 0.2732, 0.205, 0.7913], ["O", 0.442, 0.4612, 0.6457], ["Er", 0.5986, 0.1998, 0.6808], ["Er", 0.1251, 0.4346, 0.7331], ["Er", 0.7546, 0.4413, 0.938], ["O", 0.2104, 0.1323, 0.9175], ["N", 0.2931, 0.1714, 0.7409], ["O", 0.6737, 0.5396, 0.9077], ["O", 0.0343, 0.0458, 0.7867]]}, "structure_after_r2scan": {"lattice_angstrom": [[9.567, 5.524, 0.0], [-9.567, 5.524, 0.0], [0.0, 0.0, 46.371]], "sites_fractional": [["Ga", 0.0025, 0.4941, 0.6069], ["Ga", 0.1607, 0.8418, 0.6022], ["Ga", 0.0194, 0.9997, 0.6028], ["Ga", 0.1645, 0.332, 0.6068], ["Ga", 0.3354, 0.6797, 0.6054], ["Ga", 0.3174, 0.1453, 0.6046], ["Ga", 0.4863, 0.4854, 0.6073], ["Ga", 0.6797, 0.824, 0.6047], ["Ga", 0.5045, 0.0049, 0.604], ["Ga", 0.6697, 0.331, 0.6091], ["Ga", 0.827, 0.653, 0.6074], ["Ga", 0.8295, 0.1561, 0.6075], ["N", 0.1637, 0.67, 0.5921], ["N", 0.3371, 0.9945, 0.5887], ["N", 0.1707, 0.1736, 0.5895], ["N", 0.3287, 0.5044, 0.5929], ["N", 0.5129, 0.8374, 0.5925], ["N", 0.4937, 0.3201, 0.594], ["N", 0.6598, 0.6491, 0.5919], ["N", 0.8435, 0.9962, 0.5923], ["N", 0.6718, 0.1682, 0.5918], ["N", 0.8353, 0.4944, 0.5925], ["N", 0.9862, 0.8201, 0.5895], ["N", 0.9961, 0.3253, 0.5924], ["Ga", 0.1656, 0.6664, 0.5495], ["Ga", 0.3345, 1.0, 0.5476], ["Ga", 0.1676, 0.1688, 0.5482], ["Ga", 0.3327, 0.5004, 0.5501], ["Ga", 0.5021, 0.8341, 0.5496], ["Ga", 0.4998, 0.3314, 0.5507], ["Ga", 0.666, 0.6635, 0.5497], ["Ga", 0.8349, 0.0005, 0.5497], ["Ga", 0.6683, 0.1683, 0.5498], ["Ga", 0.8337, 0.4993, 0.5503], ["Ga", 0.997, 0.8307, 0.5481], ["Ga", 0.9992, 0.3318, 0.5501], ["N", 0.0, 0.5, 0.5353], ["N", 0.1667, 0.8333, 0.5353], ["N", 0.0, 0.0, 0.5353], ["N", 0.1667, 0.3333, 0.5353], ["N", 0.3333, 0.6667, 0.5353], ["N", 0.3333, 0.1667, 0.5353], ["N", 0.5, 0.5, 0.5353], ["N", 0.6667, 0.8333, 0.5353], ["N", 0.5, 0.0, 0.5353], ["N", 0.6667, 0.3333, 0.5353], ["N", 0.8333, 0.6667, 0.5353], ["N", 0.8333, 0.1667, 0.5353], ["Ga", 0.0, 0.5, 0.493], ["Ga", 0.1667, 0.8333, 0.493], ["Ga", 0.0, 0.0, 0.493], ["Ga", 0.1667, 0.3333, 0.493], ["Ga", 0.3333, 0.6667, 0.493], ["Ga", 0.3333, 0.1667, 0.493], ["Ga", 0.5, 0.5, 0.493], ["Ga", 0.6667, 0.8333, 0.493], ["Ga", 0.5, 0.0, 0.493], ["Ga", 0.6667, 0.3333, 0.493], ["Ga", 0.8333, 0.6667, 0.493], ["Ga", 0.8333, 0.1667, 0.493], ["N", 0.1667, 0.6667, 0.4792], ["N", 0.3333, 1.0, 0.4792], ["N", 0.1667, 0.1667, 0.4792], ["N", 0.3333, 0.5, 0.4792], ["N", 0.5, 0.8333, 0.4792], ["N", 0.5, 0.3333, 0.4792], ["N", 0.6667, 0.6667, 0.4792], ["N", 0.8333, 1.0, 0.4792], ["N", 0.6667, 0.1667, 0.4792], ["N", 0.8333, 0.5, 0.4792], ["N", 0.0, 0.8333, 0.4792], ["N", 1.0, 0.3333, 0.4792], ["Ga", 0.1667, 0.6667, 0.437], ["Ga", 0.3333, 1.0, 0.437], ["Ga", 0.1667, 0.1667, 0.437], ["Ga", 0.3333, 0.5, 0.437], ["Ga", 0.5, 0.8333, 0.437], ["Ga", 0.5, 0.3333, 0.437], ["Ga", 0.6667, 0.6667, 0.437], ["Ga", 0.8333, 1.0, 0.437], ["Ga", 0.6667, 0.1667, 0.437], ["Ga", 0.8333, 0.5, 0.437], ["Ga", 0.0, 0.8333, 0.437], ["Ga", 1.0, 0.3333, 0.437], ["N", 0.0, 0.5, 0.4232], ["N", 0.1667, 0.8333, 0.4232], ["N", 0.0, 0.0, 0.4232], ["N", 0.1667, 0.3333, 0.4232], ["N", 0.3333, 0.6667, 0.4232], ["N", 0.3333, 0.1667, 0.4232], ["N", 0.5, 0.5, 0.4232], ["N", 0.6667, 0.8333, 0.4232], ["N", 0.5, 0.0, 0.4232], ["N", 0.6667, 0.3333, 0.4232], ["N", 0.8333, 0.6667, 0.4232], ["N", 0.8333, 0.1667, 0.4232], ["Ga", 0.0, 0.5, 0.381], ["Ga", 0.1667, 0.8333, 0.381], ["Ga", 0.0, 0.0, 0.381], ["Ga", 0.1667, 0.3333, 0.381], ["Ga", 0.3333, 0.6667, 0.381], ["Ga", 0.3333, 0.1667, 0.381], ["Ga", 0.5, 0.5, 0.381], ["Ga", 0.6667, 0.8333, 0.381], ["Ga", 0.5, 0.0, 0.381], ["Ga", 0.6667, 0.3333, 0.381], ["Ga", 0.8333, 0.6667, 0.381], ["Ga", 0.8333, 0.1667, 0.381], ["N", 0.1667, 0.6667, 0.3672], ["N", 0.3333, 1.0, 0.3672], ["N", 0.1667, 0.1667, 0.3672], ["N", 0.3333, 0.5, 0.3672], ["N", 0.5, 0.8333, 0.3672], ["N", 0.5, 0.3333, 0.3672], ["N", 0.6667, 0.6667, 0.3672], ["N", 0.8333, 1.0, 0.3672], ["N", 0.6667, 0.1667, 0.3672], ["N", 0.8333, 0.5, 0.3672], ["N", 0.0, 0.8333, 0.3672], ["N", 1.0, 0.3333, 0.3672], ["H", 0.3333, 1.0, 0.3452], ["H", 0.1667, 0.1667, 0.3452], ["H", 0.3333, 0.5, 0.3452], ["H", 0.5, 0.8333, 0.3452], ["H", 0.6667, 0.6667, 0.3452], ["H", 0.6667, 0.1667, 0.3452], ["H", 0.8333, 0.5, 0.3452], ["H", 0.0, 0.8333, 0.3452], ["H", 1.0, 0.3333, 0.3452], ["Ga", 0.9977, 0.5009, 0.9947], ["Ga", 0.17, 0.8435, 0.9955], ["Ga", 0.9968, 0.0039, 0.9991], ["Ga", 0.1693, 0.3336, 0.9959], ["Ga", 0.3334, 0.6695, 0.0061], ["Ga", 0.3299, 0.1695, 0.0034], ["Ga", 0.5102, 0.5057, 0.999], ["Ga", 0.6681, 0.8435, 0.9995], ["Ga", 0.498, 0.0071, 0.0011], ["Ga", 0.6662, 0.3318, 0.0077], ["Ga", 0.8374, 0.675, 0.9965], ["Ga", 0.8316, 0.1722, 0.9954], ["N", 0.1642, 0.6701, 0.011], ["N", 0.3303, 0.002, 0.0146], ["N", 0.1644, 0.1721, 0.0151], ["N", 0.3378, 0.5024, 0.0119], ["N", 0.4984, 0.8382, 0.0142], ["N", 0.501, 0.3369, 0.015], ["N", 0.6723, 0.676, 0.0129], ["N", 0.8321, 0.0076, 0.0135], ["N", 0.6677, 0.1674, 0.0155], ["N", 0.8339, 0.5045, 0.0118], ["N", 0.0021, 0.8355, 0.0126], ["N", 0.0047, 0.3399, 0.0112], ["Ga", 0.1638, 0.6674, 0.0551], ["Ga", 0.3319, 0.999, 0.056], ["Ga", 0.1647, 0.1671, 0.0561], ["Ga", 0.3328, 0.4975, 0.0556], ["Ga", 0.5017, 0.8352, 0.0566], ["Ga", 0.4988, 0.3336, 0.0571], ["Ga", 0.6688, 0.6689, 0.055], ["Ga", 0.834, 0.002, 0.0551], ["Ga", 0.6679, 0.1651, 0.0569], ["Ga", 0.836, 0.5033, 0.0556], ["Ga", 0.0007, 0.8342, 0.0546], ["Ga", 0.0006, 0.3336, 0.0538], ["N", 0.0, 0.5, 0.0698], ["N", 0.1667, 0.8333, 0.0698], ["N", 0.0, 0.0, 0.0698], ["N", 0.1667, 0.3333, 0.0698], ["N", 0.3333, 0.6667, 0.0698], ["N", 0.3333, 0.1667, 0.0698], ["N", 0.5, 0.5, 0.0698], ["N", 0.6667, 0.8333, 0.0698], ["N", 0.5, 0.0, 0.0698], ["N", 0.6667, 0.3333, 0.0698], ["N", 0.8333, 0.6667, 0.0698], ["N", 0.8333, 0.1667, 0.0698], ["Ga", 0.0, 0.5, 0.112], ["Ga", 0.1667, 0.8333, 0.112], ["Ga", 0.0, 0.0, 0.112], ["Ga", 0.1667, 0.3333, 0.112], ["Ga", 0.3333, 0.6667, 0.112], ["Ga", 0.3333, 0.1667, 0.112], ["Ga", 0.5, 0.5, 0.112], ["Ga", 0.6667, 0.8333, 0.112], ["Ga", 0.5, 0.0, 0.112], ["Ga", 0.6667, 0.3333, 0.112], ["Ga", 0.8333, 0.6667, 0.112], ["Ga", 0.8333, 0.1667, 0.112], ["N", 0.1667, 0.6667, 0.1258], ["N", 0.3333, 1.0, 0.1258], ["N", 0.1667, 0.1667, 0.1258], ["N", 0.3333, 0.5, 0.1258], ["N", 0.5, 0.8333, 0.1258], ["N", 0.5, 0.3333, 0.1258], ["N", 0.6667, 0.6667, 0.1258], ["N", 0.8333, 1.0, 0.1258], ["N", 0.6667, 0.1667, 0.1258], ["N", 0.8333, 0.5, 0.1258], ["N", 0.0, 0.8333, 0.1258], ["N", 1.0, 0.3333, 0.1258], ["Ga", 0.1667, 0.6667, 0.168], ["Ga", 0.3333, 1.0, 0.168], ["Ga", 0.1667, 0.1667, 0.168], ["Ga", 0.3333, 0.5, 0.168], ["Ga", 0.5, 0.8333, 0.168], ["Ga", 0.5, 0.3333, 0.168], ["Ga", 0.6667, 0.6667, 0.168], ["Ga", 0.8333, 1.0, 0.168], ["Ga", 0.6667, 0.1667, 0.168], ["Ga", 0.8333, 0.5, 0.168], ["Ga", 0.0, 0.8333, 0.168], ["Ga", 1.0, 0.3333, 0.168], ["N", 0.0, 0.5, 0.1818], ["N", 0.1667, 0.8333, 0.1818], ["N", 0.0, 0.0, 0.1818], ["N", 0.1667, 0.3333, 0.1818], ["N", 0.3333, 0.6667, 0.1818], ["N", 0.3333, 0.1667, 0.1818], ["N", 0.5, 0.5, 0.1818], ["N", 0.6667, 0.8333, 0.1818], ["N", 0.5, 0.0, 0.1818], ["N", 0.6667, 0.3333, 0.1818], ["N", 0.8333, 0.6667, 0.1818], ["N", 0.8333, 0.1667, 0.1818], ["Ga", 0.0, 0.5, 0.224], ["Ga", 0.1667, 0.8333, 0.224], ["Ga", 0.0, 0.0, 0.224], ["Ga", 0.1667, 0.3333, 0.224], ["Ga", 0.3333, 0.6667, 0.224], ["Ga", 0.3333, 0.1667, 0.224], ["Ga", 0.5, 0.5, 0.224], ["Ga", 0.6667, 0.8333, 0.224], ["Ga", 0.5, 0.0, 0.224], ["Ga", 0.6667, 0.3333, 0.224], ["Ga", 0.8333, 0.6667, 0.224], ["Ga", 0.8333, 0.1667, 0.224], ["N", 0.1667, 0.6667, 0.2378], ["N", 0.3333, 1.0, 0.2378], ["N", 0.1667, 0.1667, 0.2378], ["N", 0.3333, 0.5, 0.2378], ["N", 0.5, 0.8333, 0.2378], ["N", 0.5, 0.3333, 0.2378], ["N", 0.6667, 0.6667, 0.2378], ["N", 0.8333, 1.0, 0.2378], ["N", 0.6667, 0.1667, 0.2378], ["N", 0.8333, 0.5, 0.2378], ["N", 0.0, 0.8333, 0.2378], ["N", 1.0, 0.3333, 0.2378], ["H", 0.3333, 1.0, 0.2598], ["H", 0.1667, 0.1667, 0.2598], ["H", 0.3333, 0.5, 0.2598], ["H", 0.5, 0.8333, 0.2598], ["H", 0.6667, 0.6667, 0.2598], ["H", 0.6667, 0.1667, 0.2598], ["H", 0.8333, 0.5, 0.2598], ["H", 0.0, 0.8333, 0.2598], ["H", 1.0, 0.3333, 0.2598], ["N", 0.5516, 0.1766, 0.7392], ["O", 0.6478, 0.8532, 0.9605], ["Er", 0.3121, 0.5278, 0.7956], ["O", 0.9779, 0.4973, 0.9551], ["O", 0.8254, 0.4438, 0.8914], ["Er", 0.5371, 0.9917, 0.8589], ["O", 0.3166, 0.1838, 0.9644], ["Er", 0.0967, 0.7512, 0.7275], ["O", 0.9835, 0.3928, 0.8305], ["N", 0.6218, 0.2181, 0.8485], ["O", 0.144, 0.3052, 0.7643], ["O", 0.6258, 0.846, 0.8576], ["O", 0.3295, 0.5797, 0.7485], ["O", 0.1599, 0.3155, 0.6467], ["Er", 0.5674, 0.8782, 0.6612], ["O", 0.4709, 0.6175, 0.9129], ["O", 0.7024, 0.8069, 0.6444], ["O", 0.8185, 0.0847, 0.8329], ["N", 0.3706, 0.0987, 0.6904], ["O", 0.8009, 0.209, 0.7787], ["Er", 0.9426, 0.8743, 0.6671], ["O", 0.6616, 0.548, 0.8466], ["Er", 0.4087, 0.402, 0.9259], ["O", 0.665, 0.6142, 0.7484], ["N", 0.2569, 0.578, 0.8621], ["Si", 0.9681, 0.872, 0.7881], ["Er", 0.6688, 0.7045, 0.9338], ["N", 0.1623, 0.9891, 0.6329], ["Er", 0.8553, 0.007, 0.8732], ["Er", 0.0532, 0.0893, 0.7364], ["N", 0.0701, 0.7788, 0.8853], ["Er", 0.2549, 0.7478, 0.8903], ["O", 0.3007, 0.8571, 0.8492], ["O", 0.2181, 0.6613, 0.7945], ["O", 0.0332, 0.4849, 0.6461], ["Er", 0.294, 0.2495, 0.6784], ["O", 0.434, 0.4196, 0.7816], ["Er", 0.9055, 0.5218, 0.6764], ["O", 0.9355, 0.1941, 0.7215], ["O", 0.8456, 0.677, 0.9559], ["Si", 0.8111, 0.7198, 0.7319], ["Er", 0.9729, 0.2239, 0.8031], ["Er", 0.6109, 0.2045, 0.8006], ["O", 0.4948, 0.0219, 0.6438], ["O", 0.1897, 0.8676, 0.956], ["Er", 0.64, 0.013, 0.9343], ["Er", 0.9737, 0.2221, 0.675], ["O", 0.2175, 0.3761, 0.7027], ["Er", 0.5738, 0.3555, 0.8734], ["Er", 0.68, 0.405, 0.7374], ["O", 0.8074, 0.799, 0.8009], ["N", 0.0115, 0.0157, 0.9596], ["Er", 0.2439, 0.5472, 0.6709], ["Er", 0.0211, 0.8594, 0.9294], ["Er", 0.1614, 0.9512, 0.8492], ["Er", 0.6588, 0.8852, 0.8062], ["O", 0.5541, 0.5051, 0.9611], ["Er", 0.3097, 0.8935, 0.7933], ["Er", 0.9983, 0.3284, 0.9343], ["Er", 0.7168, 0.1103, 0.7385], ["Er", 0.3718, 0.0623, 0.9324], ["Er", 0.1764, 0.3203, 0.8639], ["O", 0.533, 0.2773, 0.9201], ["Er", 0.6115, 0.6014, 0.6745], ["N", 0.9549, 0.8401, 0.7503], ["O", 0.2019, 0.326, 0.8189], ["Si", 0.1618, 0.1532, 0.9493], ["O", 0.4714, 0.6843, 0.6892], ["O", 0.7209, 0.0829, 0.8914], ["O", 0.071, 0.082, 0.8573], ["N", 0.3116, 0.9089, 0.7412], ["Si", 0.3778, 0.0868, 0.7293], ["O", 0.5118, 0.6596, 0.8135], ["Er", 0.483, 0.6238, 0.8641], ["N", 0.0736, 0.8331, 0.8087], ["O", 0.4338, 0.9416, 0.9046], ["O", 0.6988, 0.4173, 0.7834], ["O", 0.3602, 0.1019, 0.8085], ["O", 0.7863, 0.7843, 0.7019], ["O", 0.6192, 0.9006, 0.758], ["O", 0.9933, 0.2547, 0.891], ["O", 0.698, 0.3499, 0.6481], ["O", 0.3412, 0.7373, 0.6441], ["O", 0.4984, 0.0352, 0.9629], ["O", 0.5229, 0.9725, 0.8097], ["Er", 0.8379, 0.6555, 0.8763], ["O", 0.8004, 0.1124, 0.6469], ["Er", 0.6471, 0.5699, 0.7988], ["Er", 0.446, 0.7931, 0.7304], ["N", 0.1829, 0.3195, 0.9537], ["O", 0.8346, 0.8274, 0.9011], ["O", 0.0742, 0.8094, 0.6852], ["O", 0.8567, 0.6052, 0.7186], ["O", 0.386, 0.3791, 0.8781], ["Er", 0.112, 0.6164, 0.8331], ["Er", 0.2748, 0.9175, 0.6638], ["Er", 0.8336, 0.283, 0.8648], ["O", 0.7944, 0.3341, 0.7041], ["O", 0.0551, 0.0845, 0.686], ["O", 0.5236, 0.4172, 0.703], ["O", 0.5876, 0.9851, 0.6995], ["N", 0.1209, 0.5858, 0.7037], ["N", 0.8078, 0.1939, 0.9565], ["Er", 0.3906, 0.4264, 0.7368], ["O", 0.8337, 0.6533, 0.6481], ["Er", 0.2654, 0.2076, 0.7899], ["O", 0.4512, 0.4567, 0.6464], ["Er", 0.599, 0.1847, 0.6803], ["Er", 0.0939, 0.4193, 0.7341], ["Er", 0.7535, 0.4447, 0.9348], ["O", 0.1988, 0.1091, 0.9178], ["N", 0.2828, 0.1717, 0.7393], ["O", 0.6714, 0.5421, 0.9069], ["O", 0.0273, 0.0464, 0.7862]]}, "definitions": "The barrier for holes is the channel's valence edge less the insulator's, and that for electrons is the insulator's conduction edge less the channel's. By our own rule, the glass's valence edge passes over one filled level for every 20 anions, which in oxides usually puts it 0.2 to 0.7 eV under the highest, and with nitrogen can put it further. Its conduction edge passes over up to as many empty levels that are spread over fewer than ten atoms.", "run_times": ["r²SCAN and HSE06 on the channel's crystal in our DFT code (4 atoms): 11 s on 16 vCPUs (Intel Xeon).", "melt, quench and vibrations of the glass with PET-MAD, 6 runs (101 atoms): 1,414 to 2,026 s each on 4 vCPUs (AMD EPYC).", "r²SCAN relaxation of the glass in our DFT code, 6 runs (101 atoms): 133 to 715 s each on 16 vCPUs (AMD EPYC, Intel Xeon).", "levels of the glass in our DFT code, once with HSE06 and twice with dielectric-dependent PBE0, 6 runs (101 atoms): 257 to 422 s each on 16 vCPUs (AMD EPYC, Intel Xeon).", "melt and quench of the insulator on the channel with PET-MAD, 10 runs (282 atoms): 724 to 2,826 s each on 16 vCPUs (AMD EPYC, Intel Xeon).", "r²SCAN relaxation of the stack in our DFT code, 10 runs (372 atoms): 563 to 1,812 s each on 16 vCPUs (AMD EPYC, Intel Xeon)."]}